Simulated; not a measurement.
{"reaction": "SeH(OMe) → SeH + OMe", "what": "Loss of OMe from hydrido(methoxo)selenium as a radical, in the gas", "ligands": {"OMe": "methoxo"}, "about": "Each species is calculated as one uncharged molecule in vacuum, in its lowest form found, whatever its form in a real solid, liquid or vapour. Molecules are chosen to fill series, and some have never been made.", "series": ["Loss of OMe from MH(OMe) as a radical, in the gas", "Loss of X from SeHX as a radical, in the gas", "Loss of OMe from Se(OMe)Z as a radical, in the gas"], "method": {"program": "The DFT code, in Gaussian basis sets, with all electrons and scalar relativity (X2C).", "structures": "Shapes, conformers and spins were searched with the learned potential OrbMol-v2. The lowest few of each spin were then relaxed in PBE0-D3(BJ), which also gave the harmonic vibrations. That used x2c-TZVPPall on C and H, and the energies' basis on other atoms.", "energies": "Single points on those structures, each with a search for lower electronic states, in x2c-TZVPPall (quadruple zeta from K on) with added diffuse functions, and with no counterpoise correction. Open shells are unrestricted, and so is a singlet where that lowers it. Each species has the spin that is lowest in ωB97M-V, which is the main method. ωB97M(2) is a double hybrid.", "CCSD(T)": "On restricted Hartree–Fock orbitals, in x2c-TZVPPall, plus MP2's change on going to x2c-QZVPPall with added diffuse functions. Hf to Hg instead have cc-pwCVTZ-PP and cc-pwCVQZ-PP, with core potentials. The valence is correlated, with any shells just under it, and the rest is frozen. It isn't extrapolated to a complete basis.", "thermal_terms": "An ideal gas at 1 bar, of rigid rotors with PBE0-D3(BJ)'s unscaled harmonic vibrations. The entropy of modes under about 100 cm⁻¹ is damped by Grimme's formula. Only one conformer counts, so entropies and free energies of floppy molecules are rough. All the methods share these terms, and the spin–orbit shift.", "charges_and_bond_orders": "Intrinsic charges and spin populations come from the DFT code's own form of intrinsic atomic orbitals, and bond orders are Wiberg–Mayer indices in similar orbitals.", "spin_orbit_coupling": "Only degenerate radicals' first-order lowering is counted, from their PBE0 orbitals, or for a free atom from the DFT code's built-in PBE atom."}, "check_against_measurements": "This reaction counts as unchecked, as the check had too few cases like it. On 36 measured main-group bond enthalpies (nearly all to H, halogens or alkyls, and none of them to Ga or In), ωB97M-V is off by a mean of 10 kJ/mol (3.1%), and passes the marks that were set beforehand.", "check_of_the_search": "Of 139 random reactions that were searched again, with 2.5 times the effort and other random starts, 0 of 263 species and 2 of 32 saddles came out over 4 kJ/mol lower. The largest fall in a barrier was 41 kJ/mol (13%). The reaction enthalpies moved by a mean of 0.1 kJ/mol (0.04%). That leaves out 1 whose repeat hadn't ended.", "products_less_reactants": {"enthalpy_at_298_K_kJ_per_mol": {"ωB97M-V": 204.8, "PBE0-D3(BJ)": 199.8, "r²SCAN-D4": 194.2, "ωB97M(2)": 217.6, "CCSD(T)": 213.8}, "agreement": "The 5 values agree on its sign. They span 23 kJ/mol, or 11% of ωB97M-V's.", "its_parts_kJ_per_mol": {"ωB97M-V electronic energy": 230.6, "spin–orbit shift": -11.3, "PBE0-D3(BJ) zero-point energy": -19.5, "heating to 298 K": 5.0}, "PBE0-D3(BJ)_entropy_at_298_K_J_per_mol_K": 139, "ωB97M-V_Gibbs_energy_at_1_bar_kJ_per_mol": {"298 K": 163, "500 K": 135, "700 K": 107}, "D3(BJ)_dispersion's_part_of_PBE0's_value_kJ_per_mol": 5.2}, "the_broken_bond_in_PBE0-D3(BJ)": {"ligand": "OMe", "distances_Å": {"Se–O": 1.793}, "bond_order": 0.89, "relaxed_force_constant_N_per_m": 348, "ligand's_intrinsic_charge_e": -0.33, "ligand's_Bader_charge_e": -0.47, "electronic_energy_to_part_the_unrelaxed_fragments_kJ_per_mol": 231, "their_relaxation_afterwards_kJ_per_mol": {"the rest": 0, "the ligand": -6}}, "ceilings_on_the_rate": {"method": "A rough ceiling, as no path was searched: the equilibrium constant, times the rate at which the two products would rejoin if every collision of hard spheres 5 Å across did so, and at most kT/h. A barrier to rejoining, a change of spin or the need to line up makes the real rate lower, perhaps by powers of ten. It's the forward rate alone, in the high-pressure limit, so a small molecule at a reactor's pressure can be far slower, and a surface far faster. The rates aren't checked against measurements, and an error of 10 kJ/mol changes one 8-fold at 300 °C. The methods share their entropies, whose error can be tenfold too, and isn't in the spread.", "200 °C": {"log10_of_the_rate_per_s": {"ωB97M-V": -5.4, "PBE0-D3(BJ)": -4.9, "r²SCAN-D4": -4.3, "ωB97M(2)": -6.8, "CCSD(T)": -6.4}, "spread_across_methods_in_powers_of_ten": 2.6, "in_ωB97M-V": {"set_by": "the products' parting", "ΔH_kJ_per_mol": 205, "log10_of_the_prefactor_of_exp(−ΔH/RT)_per_s": 17.2}}, "300 °C": {"log10_of_the_rate_per_s": {"ωB97M-V": -1.5, "PBE0-D3(BJ)": -1.1, "r²SCAN-D4": -0.5, "ωB97M(2)": -2.7, "CCSD(T)": -2.3}, "spread_across_methods_in_powers_of_ten": 2.1, "in_ωB97M-V": {"set_by": "the products' parting", "ΔH_kJ_per_mol": 205, "log10_of_the_prefactor_of_exp(−ΔH/RT)_per_s": 17.2}}, "400 °C": {"log10_of_the_rate_per_s": {"ωB97M-V": 1.2, "PBE0-D3(BJ)": 1.6, "r²SCAN-D4": 2.1, "ωB97M(2)": 0.2, "CCSD(T)": 0.5}, "spread_across_methods_in_powers_of_ten": 1.8, "in_ωB97M-V": {"set_by": "the products' parting", "ΔH_kJ_per_mol": 205, "log10_of_the_prefactor_of_exp(−ΔH/RT)_per_s": 17.1}}}, "species": [{"species": "SeH(OMe)", "name": "hydrido(methoxo)selenium", "formula": "CH4OSe", "spin": "singlet", "starts_relaxed": {"by the learned potential": 32, "by DFT, until clearly higher": 3}, "in_PBE0-D3(BJ)": {"bonds_to_the_centre": [{"ligand": "H", "count": 1, "distances_Å": {"Se–H": 1.477}, "bond_order": 0.96, "relaxed_force_constant_N_per_m": 323, "ligand's_intrinsic_charge_e": 0.06}, {"ligand": "OMe", "count": 1, "distances_Å": {"Se–O": 1.793}, "bond_order": 0.89, "relaxed_force_constant_N_per_m": 348, "ligand's_intrinsic_charge_e": -0.33}], "angles_degrees": {"H–Se–O": [97]}, "centre's_charge_e": {"intrinsic": 0.27, "Bader": 0.59}, "dipole_moment_D": 1.39, "highest_filled_level_eV": -6.79, "orbital_gap_eV": 5.56, "zero_point_energy_kJ_per_mol": 129.5, "entropy_at_298_K_J_per_mol_K": 299, "strongest_harmonic_infrared_bands_[cm⁻¹,km/mol]": [[625, 32], [1077, 94], [2355, 33], [3017, 49], [3088, 33]], "atoms_Å": "Se 0.000 0.000 0.000; H -1.099 -0.831 0.532; C -0.287 -1.133 -2.443; O -0.571 0.037 -1.699; H -0.846 -1.994 -2.062; H 0.780 -1.370 -2.435; H -0.605 -0.926 -3.466"}}, {"species": "SeH", "name": "selenium monohydride", "formula": "HSe", "spin": "doublet", "⟨S²⟩_in_ωB97M-V": 0.753, "starts_relaxed": {"by the learned potential": 8, "by DFT, until clearly higher": 1}, "in_PBE0-D3(BJ)": {"bonds_to_the_centre": [{"ligand": "H", "count": 1, "distances_Å": {"Se–H": 1.468}, "bond_order": 0.99, "relaxed_force_constant_N_per_m": 346, "ligand's_intrinsic_charge_e": 0.09}], "centre's_charge_e": {"intrinsic": -0.09, "Bader": 0.09}, "centre's_intrinsic_spin_population": 1.02, "dipole_moment_D": 0.48, "highest_filled_level_eV": -6.99, "orbital_gap_eV": 2.6, "zero_point_energy_kJ_per_mol": 14.5, "entropy_at_298_K_J_per_mol_K": 205, "strongest_harmonic_infrared_bands_[cm⁻¹,km/mol]": [[2429, 10]], "atoms_Å": "Se 0.000 0.000 0.000; H -0.220 0.365 1.405"}}, {"species": "OMe", "name": "methoxyl radical", "formula": "CH3O", "smiles": "C[O]", "spin": "doublet", "⟨S²⟩_in_ωB97M-V": 0.754}], "run_times": ["search over shapes, conformers and spins, with the learned potential OrbMol-v2, 3 runs (2 to 7 atoms): 12 to 38 s each on 4 vCPUs (AMD EPYC).", "PBE0-D3(BJ) relaxations and vibrations, in the DFT code, 3 runs (2 to 7 atoms): 8 to 131 s each on 4 vCPUs (AMD EPYC).", "single points in four functionals, with PBE0's charges and bond orders, in the DFT code, 3 runs (2 to 7 atoms): 10 to 65 s each on 4 vCPUs (AMD EPYC).", "CCSD(T) in a triple-zeta basis, and MP2 in a quadruple-zeta one, in the DFT code (7 atoms): 26 s on 8 vCPUs (AMD EPYC).", "CCSD(T) in a triple-zeta basis, and MP2 in a quadruple-zeta one, in the DFT code, 2 runs (2 to 5 atoms): 4 to 16 s each on 4 vCPUs (AMD EPYC).", "PBE0-D3(BJ) single points of the two unrelaxed fragments, in the DFT code (2 atoms): 8 s on 4 vCPUs (AMD EPYC)."]}